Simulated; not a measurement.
{"formula": "Ag2HgGeS4", "space_group": "Pc", "property": "point defect", "of": {"defect": "Ag vacancy", "site": ["Ag", "2a", 0.2283, 0.317, 0.7537]}, "method": {"name": "r²SCAN supercell at one k-point, searched from several starting structures in PBEsol, corrected for its size, and set against HSE06's band edges", "program": "VASP 6.6.1, with our DFT code for the band edges and the permittivity, and pydefect 0.10.1 for the correction", "known_error": "This sort of defect wasn't checked systematically, but donors' levels deeper than 0.1 eV were 0.4 eV from measured ones on average, and anion vacancies' 0.6 eV; formation energies were 0.5 eV off for Schottky and Frenkel pairs, nearly all in halides, and a like calculation of neutral oxygen vacancies was 0.8 eV off."}, "notes": ["Charges from +1 to −1 were calculated, in a supercell of 48 atoms whose images lie 9.6 Å apart. There, at one mean-value k-point, away from Γ, VASP relaxed nine defect structures with PBEsol, and then, with r²SCAN, the best at each charge that the defect held. A relaxation stops, often at its first step in the second functional, once it is predicted to gain under 4 meV more in the first or 8 meV in the second, and that gain is counted. One that runs out of steps may have up to 50 meV left. The size correction (after Kumagai and Oba) uses a static permittivity of 12.0 to 13.4 by axis. Of two sites it is on the one that is lowest at a charge of −1, by 0.01 eV in PBEsol. Its other charges were started only there, and on another site its levels may differ.", "The remaining notes are on the crystal's structure and ground state.", "r²SCAN puts Cu's and Ag's filled d levels too high, so such a compound's gap is typically 0.6 to 1.1 eV too narrow, and can close."], "caution": "Some of these results are doubtful; see the notes after them.", "structure": {"cell": {"a": 6.661, "b": 6.928, "c": 10.405, "beta": 129.46}, "sites": [["Ag", "2a", 0, 0.1512, 0], ["Ag", "2a", 0.2283, 0.317, 0.7537], ["Hg", "2a", 0.7211, 0.3116, 0.2383], ["Ge", "2a", 0.491, 0.1822, 0.4975], ["S", "2a", 0.1596, 0.1835, 0.5001], ["S", "2a", 0.3676, 0.3322, 0.267], ["S", "2a", 0.6081, 0.1179, 0.9922], ["S", "2a", 0.8278, 0.3295, 0.7285]], "relaxed_in": "r²SCAN", "starting_structure": "a calculated one from the Materials Project"}, "values": {"host_band_gap_eV": 1.54, "stable_charges": [1, -1], "further_charges_may_be_stable": true, "transition_levels": [{"charges": "+1/-1", "above_valence_band_eV": 0.12, "below_conduction_band_eV": 1.42}], "formation_energy_with_fermi_level_at_valence_band_top_eV": {"+1": 0.86, "-1": 1.1}, "formation_energy_with_fermi_level_in_mid_gap_eV": 0.33, "growth_for_these_energies": {"favours_the_defect": "most", "chemical_potentials_from_elements_at_0_K_eV": {"Ag": -0.35}, "in_equilibrium_with": ["elemental S", "solid HgS from the Materials Project", "solid GeS₂ from the Materials Project"]}, "opposite_growth": {"chemical_potentials_from_elements_at_0_K_eV": {"Ag": 0.0}, "in_equilibrium_with": ["elemental Ag"], "adds_to_formation_energy_eV": 0.35}}, "ground_state": {"method": "r²SCAN", "program": "our DFT code", "energy_above_hull_meV_per_atom": 0, "magnetic_order": "none"}, "notes_on_the_results": {"notes": ["Aligned by the mean electrostatic potential, HSE06's valence-band top lies 0.44 eV below r²SCAN's, and its conduction-band bottom 0.23 eV above r²SCAN's, whose gap is 0.86 eV with the supercell's settings. These values leave out spin–orbit coupling, which narrows the ground state's gap by 0.02 eV. Unless it is said below, a deep level stays put while those edges move, so its depth changes by that edge's shift.", "The level (+1/−1) takes more than one electron at once, but there the charge 0 lies 0.06 eV higher by a hydrogen-like estimate, so near that a negative U isn't shown.", "At a charge of −1, its 4 nearest S (at first 2.51 to 2.57 Å away) move about 0.2 Å inwards. At a charge of +1, one S atom nearby moves 1.1 Å, and then has 1 S at 2.07 Å and 1 Ge at 2.42 Å, while one other S atom moves 0.9 Å.", "With the Fermi level less than 0.43 eV below the conduction-band bottom its energy is below zero, so it would form until it had pushed the Fermi level back.", "The level (+1/−1) lies inside r²SCAN's own valence band, and would leave the gap if it moved with that edge to HSE06's. Only the nearest neighbours are listed, so longer bonds may be left out."]}, "run_times": {"this_property": ["Our DFT code, HSE06 single point with band energies (16 atoms, 54 k-points, bands at 1 k-point): 2.2 min on 32 vCPUs (AMD EPYC).", "Our DFT code, r²SCAN single point with band energies (16 atoms, 54 k-points, bands at 4 k-points): 20 s on 4 vCPUs (AMD EPYC 9R45).", "Our DFT code, r²SCAN DFPT Γ-point phonons, permittivity and Born charges with their ground state (16 atoms, 72 k-points, 294-point k-mesh for the density and further k-points of its own for the field's response): 9.4 min on 16 vCPUs (Intel Xeon).", "pydefect, finite-size charge corrections, 8 runs: 2 s each on 4 vCPUs (AMD EPYC), summing to 16 s.", "Its runs, timed or not, include those on the perfect crystal, and any on an element, but not those behind its hull of competing phases."]}}